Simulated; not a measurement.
{"formula": "AgMg2GaS4", "space_group": "I-42m", "property": "point defect", "of": {"defect": "Zn on Ga's site"}, "method": {"name": "r²SCAN supercell at one k-point, searched from several starting structures in PBEsol, corrected for its size, and set against HSE06's band edges", "program": "VASP 6.6.1, with our DFT code for the band edges and the permittivity, and pydefect 0.10.1 for the correction", "known_error": "Twenty-four acceptors' levels were 0.26 eV from measured ones on average, and mostly too deep; formation energies were 0.5 eV off for Schottky and Frenkel pairs, nearly all in halides, and a like calculation of neutral oxygen vacancies was 0.8 eV off."}, "notes": ["Each charge's spin was chosen at a k-point that splits degenerate levels, and in PBEsol unless another came close there, so a higher one may be the true one. This Zn has no valence electron left to give once the defect's charge is −1, so at +1 the further holes are on the host's atoms. Only the nearest neighbours are listed, so longer bonds may be left out. HSE06 often makes so wide a gap too narrow, by a few tenths of an eV or, in the widest, by over 2 eV, so levels may lie further from one edge or both than is given, and one just inside the true gap may be missed. The edges' error also passes into the formation energies of charged states, and of those with a shallow or localised carrier.", "The remaining notes are on the crystal's structure and ground state.", "r²SCAN puts Cu's and Ag's filled d levels too high, so such a compound's gap is typically 0.6 to 1.1 eV too narrow, and can close."], "caution": "Some of these results are doubtful; see the notes after them.", "values": {"host_band_gap_eV": 3.27, "stable_charges": [0, -1], "further_charges_may_be_stable": true, "transition_levels": [{"charges": "0/-1", "above_valence_band_eV": null, "below_conduction_band_eV": null}], "formation_energy_with_fermi_level_at_valence_band_top_eV": {"0": null, "-1": 1.96}, "formation_energy_with_fermi_level_in_mid_gap_eV": 0.33, "growth_for_these_energies": {"favours_the_defect": "most", "chemical_potentials_from_elements_at_0_K_eV": {"Zn": -1.93, "Ga": -2.29}, "in_equilibrium_with": ["the phases into which the crystal would decompose, in its place", "solid AgGaS₂ from the Materials Project", "solid AgS₂ (structure by analogy)", "solid Ag₂S from the Materials Project", "solid ZnS from the Materials Project"]}}, "structure": {"cell": {"a": 5.737, "c": 10.749}, "sites": [["Ag", "2a", 0, 0, 0], ["Mg", "4d", 0, 0.5, 0.25], ["Ga", "2b", 0, 0, 0.5], ["S", "8i", 0.2285, 0.2285, 0.3763]], "relaxed_in": "r²SCAN", "starting_structure": "a calculated one from the Alexandria database"}, "ground_state": {"method": "r²SCAN", "program": "our DFT code", "energy_above_hull_meV_per_atom": 12, "magnetic_order": "none"}, "notes_on_the_results": {"notes": ["Charges from +3 to −1 were calculated, in a supercell of 48 atoms whose images lie 10.5 Å apart. There, at one mean-value k-point, away from Γ, VASP relaxed 17 defect structures with PBEsol, and then, with r²SCAN, the best at each charge that the defect held. A relaxation stops, often at its first step in the second functional, once it is predicted to gain under 4 meV more in the first or 8 meV in the second, and that gain is counted. One that runs out of steps may have up to 50 meV left. The size correction (after Kumagai and Oba) uses a static permittivity of 7.3.", "Aligned by the mean electrostatic potential, HSE06's valence-band top lies 0.54 eV below r²SCAN's, and its conduction-band bottom 0.13 eV above r²SCAN's, whose gap is 2.60 eV with the supercell's settings. Unless it is said below, a deep level stays put while those edges move, so its depth changes by that edge's shift.", "The level (0/−1) isn't settled: at a charge of 0, the search for a trapped hole found only one that has at most a quarter of its orbital on any one atom, and whose depth this method can't give. Such a carrier can still be a small polaron that one atom shares with its neighbours. By r²SCAN or r²SCAN+rVV10, with the self-interaction taken out, most that we examined had over two thirds of their orbital on seven atoms. Whatever that state's energy, the charges +1 and −1 cross 0.14 eV above the valence-band top and 3.13 eV below the conduction-band bottom, so the acceptor level is at least that deep.", "At a charge of −1, it has 4 S at 2.33 Å, where Ga had 4 S at 2.28 Å. At a charge of +1, it has 4 S at 2.21 to 2.48 Å, where Ga had 4 S at 2.28 Å, and lies 0.6 Å off the site, and 2 S atoms have moved 0.8 to 1.0 Å off their sites, and two S have formed a bond of 2.14 Å.", "These energies put the crystal 12 meV per atom above its competing phases of other formulas, which is within the functional's error, so it is taken as level with them, which narrows the chemical potentials' range or fixes them.", "The spin isn't settled, since with two unpaired electrons the charge of +1 lies only about 0.14 eV higher than with none.", "These further numbers aren't settled. A state at a charge of 0 isn't counted, since a carrier might trap itself more deeply. If it is counted, then by r²SCAN's own states, at +2, +1, 0 and −1, (0/−1) lies 0.83 eV above the valence-band top. At a charge of 0 the search for a trapped hole found one that is bound by 0.81 eV, but only 20% of it lies on its leading atom. The distortion that traps the hole costs 0.24 eV, so that its light would peak at 2.22 eV.", "Whether a charge more positive than 0 is stable isn't known, since that turns on an energy that this method can't give.", "These numbers aren't settled, and are only for information. With the Fermi level at the valence-band top, the formation energy came out at 2.17 eV at a charge of +2, 1.69 eV at +1 and 1.71 eV or less at 0. A bound isn't a run's energy, but that of the next charge with a weakly bound carrier added.", "With the Fermi level less than 1.31 eV below the conduction-band bottom its energy is below zero, so it would form until it had pushed the Fermi level back."]}, "run_times": {"this_property": ["Our DFT code, r²SCAN single point (8 atoms, 75 k-points): 8 s on 4 vCPUs (Intel Xeon Platinum 8488C).", "Our DFT code, HSE06 single point with band energies (8 atoms, 75 k-points, bands at 1 k-point): 30 s on 16 vCPUs (AMD EPYC).", "Our DFT code, r²SCAN single point with band energies (8 atoms, 5×5×5 k-mesh, bands at 4 k-points): 5 s on 4 vCPUs (Intel Xeon 6975P-C).", "Our DFT code, r²SCAN DFPT Γ-point phonons, permittivity and Born charges with their ground state (8 atoms, 5×5×5 k-mesh, further k-points of its own for the field's response): 43 s on 4 vCPUs (AMD EPYC 9R45).", "pydefect, finite-size charge corrections, 25 runs: 2 to 4 s each on 4 vCPUs, summing to 64 s.", "Its runs, timed or not, include those on the perfect crystal, and any on an element, but not those behind its hull of competing phases."]}}